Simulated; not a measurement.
{"formula": "CoNb3(PO4)6", "space_group": "P1", "property": "Bader charges", "method": {"name": "r²SCAN+U (U = 2.3 eV on Co), with Bader's analysis of the density", "program": "our DFT code", "known_error": "In our tests on over 100 crystals, our DFT code's and VASP's mean charges of an element differed by 0.01 e in the median, and by about 0.3 e at most, in perchlorates, where our DFT code's match a calculation with all the electrons."}, "notes": ["Sites are numbered by element in the order of the structure's list, and are given only where an element's atoms differ by 0.05 e or more.", "A Bader charge is not an oxidation state: in a salt it's usually smaller, and in an alloy it also counts how the atoms share the space.", "Our own script averages the atoms' charges, and gives any maximum of the density on a bond between two like atoms of a non-metal or metalloid to those atoms.", "The remaining notes are on the crystal's structure and ground state.", "In our tests on oxides, the gap in r²SCAN with a U missed measured ones by 0.5 eV on average, and was about as often too wide as too narrow.", "r²SCAN+U can choose the wrong magnetic order, or give one to a crystal that really has none.", "With a U, an order of the d orbitals can distort a crystal far more than it really does."], "caution": "The crystal's structure or ground state is in some doubt; see the notes after the results.", "structure": {"cell": {"a": 8.62, "b": 8.632, "c": 8.903, "alpha": 90.33, "beta": 118.66, "gamma": 119.93}, "sites": [["Co", "1a", 0, 0, 0], ["Nb", "1a", 0.4298, 0.7163, 0.1456], ["Nb", "1a", 0.4351, 0.2202, 0.6516], ["Nb", "1a", 0.997, 0.4997, 0.4963], ["P", "1a", 0.2044, 0.8268, 0.3141], ["P", "1a", 0.2121, 0.8936, 0.8268], ["P", "1a", 0.4897, 0.3826, 0.315], ["P", "1a", 0.5047, 0.6178, 0.8232], ["P", "1a", 0.9333, 0.3204, 0.8233], ["P", "1a", 0.9349, 0.1098, 0.3149], ["O", "1a", 0.0443, 0.8379, 0.1519], ["O", "1a", 0.056, 0.9021, 0.8519], ["O", "1a", 0.0824, 0.6455, 0.3529], ["O", "1a", 0.0871, 0.7288, 0.6565], ["O", "1a", 0.1221, 0.505, 0.9841], ["O", "1a", 0.1327, 0.145, 0.4898], ["O", "1a", 0.291, 0.5653, 0.6533], ["O", "1a", 0.3141, 0.2084, 0.1553], ["O", "1a", 0.3459, 0.994, 0.4876], ["O", "1a", 0.3525, 0.0752, 0.7979], ["O", "1a", 0.3621, 0.8114, 0.2877], ["O", "1a", 0.3684, 0.8689, 0.9885], ["O", "1a", 0.4772, 0.5546, 0.287], ["O", "1a", 0.4844, 0.6237, 0.9858], ["O", "1a", 0.4994, 0.3605, 0.4902], ["O", "1a", 0.5178, 0.4477, 0.7981], ["O", "1a", 0.6883, 0.7976, 0.8437], ["O", "1a", 0.7088, 0.4416, 0.3507], ["O", "1a", 0.7253, 0.2842, 0.798], ["O", "1a", 0.735, 0.9271, 0.2876], ["O", "1a", 0.9121, 0.2715, 0.3461], ["O", "1a", 0.9237, 0.3603, 0.6515], ["O", "1a", 0.9473, 0.1567, 0.8458], ["O", "1a", 0.9495, 0.1034, 0.154]], "relaxed_in": "r²SCAN+U (U = 2.3 eV on Co)", "starting_structure": "a calculated one from the Materials Project"}, "values": {"mean_charges_e": {"Co": 1.97, "Nb": 3.04, "P": 3.91, "O": -1.44}, "charges_of_unlike_sites_e": {"O1": -1.49, "O2": -1.44, "O3": -1.42, "O4": -1.45, "O5": -1.44, "O6": -1.45, "O7": -1.44, "O8": -1.5, "O9": -1.45, "O10": -1.41, "O11": -1.41, "O12": -1.45, "O13": -1.41, "O14": -1.44, "O15": -1.45, "O16": -1.41, "O17": -1.47, "O18": -1.42, "O19": -1.4, "O20": -1.42, "O21": -1.42, "O22": -1.44, "O23": -1.48, "O24": -1.47}, "mean_basin_volumes_Å3": {"Co": 7.3, "Nb": 8.8, "P": 2.8, "O": 16.3}}, "ground_state": {"method": "r²SCAN+U", "program": "our DFT code", "energy_above_hull_meV_per_atom": 0, "magnetic_order": "ferromagnetic", "kind_of_order_is_decided_in_this_method": false}, "notes_on_the_results": {"notes": ["The basins leave out 7% of the cell, where the density is under 0.001 electrons per bohr³.", "The remaining notes are on the crystal's structure and ground state.", "The crystal's structure is within 0.1 Å of space group R3.", "The crystal's relaxation began in space group R3 with 34 atoms in the primitive cell, and didn't keep that symmetry.", "The magnetic order is undecided, since the lowest states are too close to rank with confidence. The spins lie 8.6 Å or more apart and hardly couple, so they would be paramagnetic at all but the lowest temperatures."]}, "run_times": {"this_property": ["Our DFT code, r²SCAN+U single point with Bader charges (34 atoms, 108 k-points, spin-polarised): 2.8 min on 16 vCPUs (AMD EPYC)."]}}